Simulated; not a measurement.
{"formula": "GdScO2", "space_group": "R-3m", "property": "magnetic ground state among collinear orders", "method": {"name": "r²SCAN", "program": "dft", "known_error": "On compounds whose moments are Gd's in our tests, it told rightly whether a magnet has a net moment or is an antiferromagnet in 74 of 88, and gave a net moment to 14 of the 68 antiferromagnets. Its competing phases and elements may have used one too. Put on one zero, their energies agreed within 0.13 meV per atom in nine of ten, but about one magnetic run in fifty ended in another state."}, "notes": ["The moments are spins alone, and a site's is that within a sphere whose radius is about 0.4 of its atom's shortest bond."], "caution": "Some of these results are doubtful; see the notes after them.", "values": {"magnetic_order": "antiferromagnetic", "kind_of_order_is_decided_in_this_method": true, "net_moment_μB_per_formula_unit": 0.0, "site_moments_μB": {"Gd": [6.89, -6.89]}, "list_of_orders": [{"order": "the ground state's order (spins opposed in none of the Gd–Gd pairs at 3.63 Å, none at 6.29 Å and all at 6.44 Å)", "energy_meV_per_magnetic_atom": -76}, {"order": "spins opposed in 2/3 of the Gd–Gd pairs at 3.63 Å, 2/3 at 6.29 Å and 2/3 at 6.44 Å", "energy_meV_per_magnetic_atom": -4.9}, {"order": "spins opposed in 2/3 of the Gd–Gd pairs at 3.63 Å, 2/3 at 6.29 Å and 1/3 at 6.44 Å", "energy_meV_per_magnetic_atom": -4.8}, {"order": "spins opposed in 2/3 of the Gd–Gd pairs at 3.63 Å, 1/3 at 6.29 Å and 1/3 at 6.44 Å", "energy_meV_per_magnetic_atom": -4.1}, {"order": "parallel spins", "energy_meV_per_magnetic_atom": 0}]}, "structure": {"cell": {"a": 3.629, "c": 18.304}, "sites": [["Gd", "3a", 0, 0, 0], ["Sc", "3b", 0, 0, 0.5], ["O", "6c", 0, 0, 0.3902]], "relaxed_in": "r²SCAN", "starting_structure": "a calculated one from the Alexandria database"}, "ground_state": {"method": "r²SCAN", "program": "dft", "energy_above_hull_meV_per_atom": 101}, "notes_on_the_results": {"notes": ["By their coarse meshes of k-points, the list's energies can be several meV off.", "Spins are parallel out to 6.28 Å, and opposed in all of the Gd–Gd pairs at 6.45 Å and in none at 7.26 Å. The spins form alternating (001) layers, 6.1 Å apart.", "This is the lowest state found from seven collinear starts. The list's distances and energies, per Gd, are from rougher runs with fewer k-points, on the structure relaxed from parallel spins. With the two compared states relaxed and with the full k-points, this state lies 76 meV per Gd below parallel spins. The list leaves out further states, from −3.7 up. In the list, the states at −4.9, −4.1 and 0 are metals.", "In r²SCAN, a gap as narrow as this crystal's is often half the real one, or less."]}}